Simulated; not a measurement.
{"formula": "Ca2PdZn6", "space_group": "P-3m1", "property": "orbital make-up of the electronic states", "method": {"name": "r²SCAN, with Löwdin's projections of the states", "program": "our DFT code", "known_error": "In our tests on 61 crystals, our DFT code and VASP agreed within 0.05 eV on a centre and 1 point on a share nine times in ten, but another choice of orbitals often changes a share by 10 to 60% of itself, and typically moves a centre by 0.1 eV, or by 0.3 for an early metal's d and 0.7 for a metal's p."}, "notes": ["Our DFT code projects the states on free atoms' orbitals, made orthogonal by Löwdin's method, and our own script averages over energy, so counts and shares are approximate.", "A shell's centre is the mean energy of the middle 80% of its filled states, over all its element's atoms, and its marks are the means around their 10% and 90% points. Its count includes its share of the bonds, so a formally empty shell has one too.", "In our tests against measurement (in arXiv:1505.05245 and arXiv:2007.11150), r²SCAN put the d states of Zn and Cd 1.6 to 3.2 eV too high.", "Energies are from the Fermi level, and states are counted down to −12 eV, or −17 for Zn 3d. A shell may have gaps between its marks, so its centre is a mean and needn't be a level. Weight in a distant band can pull a mark far out, and the centre too.", "Densities of states are of both spins, and are converged to about 5%, except beside narrow peaks and in dips. Those at the Fermi level are averaged over about 0.1 eV, so beside a steep edge they take in its tail.", "The empty d shell of Ca is projected on for the shares, and not for the counts.", "The d shell of Ca is wide enough to take in part of the neighbours' states, so its weight at the Fermi level can be too high."], "caution": "Some of these results are doubtful; see the notes after them.", "structure": {"cell": {"a": 5.62, "c": 5.949}, "sites": [["Ca", "2d", "1/3", "2/3", 0.1387], ["Pd", "1a", 0, 0, 0], ["Zn", "6i", 0.1749, 0.8251, 0.6641]], "relaxed_in": "r²SCAN", "starting_structure": "a calculated one from the Alexandria database"}, "values": {"filled_shells": {"Pd 4d": {"electrons_per_atom": 9.6, "centre_eV": -3.17, "lower_mark_eV": -4.4, "upper_mark_eV": -2.3}, "Zn 3d": {"electrons_per_atom": 10.0, "centre_eV": -7.52, "lower_mark_eV": -8.0, "upper_mark_eV": -7.1}}, "states_at_the_fermi_level_per_eV_per_atom": 0.4, "mean_states_per_eV_per_atom_in_ranges_from_the_fermi_level": {"−1.5 to 0 eV": 0.36, "−0.3 to 0 eV": 0.4, "0 to 0.3 eV": 0.47, "0 to 1.5 eV": 0.42}, "shares_at_the_fermi_level_percent": {"Ca 3d": 28, "Pd 4d": 5, "Zn 3d": 1, "the rest": 66}, "states_at_the_fermi_level_per_eV_per_atom_of_its_element": {"Ca 3d": 0.51, "Pd 4d": 0.17, "Zn 3d": 0.007}}, "ground_state": {"method": "r²SCAN", "program": "our DFT code", "energy_above_hull_meV_per_atom": 41, "magnetic_order": "none"}, "notes_on_the_results": {"notes": ["Within 1.5 eV of the Fermi level the density of states, per eV and atom and averaged over about 0.1 eV, is highest (0.50) at +0.20 eV. Within 1.5 eV of the Fermi level it is lowest (0.31) at −0.65 eV.", "The rest of the states lies in shells that aren't named, such as most elements' outer s, or in no orbital, as between the atoms. At the Fermi level it is so large that the named shells are a poor description. Most metals' empty p shells aren't projected on, so their neighbours' counts and shares take in part of that weight."]}, "run_times": {"this_property": ["Our DFT code, r²SCAN single point with density of states, 2 runs (9 atoms, 294 k-points, 2,156-point k-mesh for the density of states): 11 to 14 s each on 16 vCPUs (AMD EPYC).", "Of these, the runs added for the analysis of the shells (methods run: r²SCAN) used 3.7 vCPU-minutes.", "Of these, the runs added for the analysis of the Fermi level (methods run: r²SCAN) used 2.9 vCPU-minutes.", "A calculation may also rest on runs that weren't added for it."]}}